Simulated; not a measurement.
{"material": "amorphous SiO₂/largely crystalline HfO₂ with an oxide layer of 75% Th and 25% Ge", "family": "dipole layers between amorphous silica and largely crystalline hafnia", "design": {"dopant": "Ge", "codopant": "Th", "share": 75}, "added_cations_1e14_per_cm2": {"Ge": 1.81, "Th": 5.44}, "method": "Learned potentials made this structure. NEP89 quenched the two films, and PET-MAD relaxed them, and then, with every mass set to 25 u, melted the middle of the stack at 5000 K, held it at 3200 K for 4.5 ps, cooled it to 1400 K in 9 ps and then to 100 K, and relaxed it. r²SCAN at 500 eV (PAW, Γ point, dipole correction) then relaxed it for up to 12 steps, towards 0.12 eV/Å. Atoms tagged 0 stayed where the potentials put them, and those tagged 2 moved as one body. The undoped stacks' and crystalline oxides' values were calculated beforehand in the DFT code, with the same PAW files. A threshold shift is the vacuum step of a blank, which is the same stack with a layer of HfO₂, less this stack's.", "check_against_measurements": "This method missed its check: for six elements, differences between mean shifts were 0.32 V off, where 0.25 was allowed and predicting no change gives 0.44. That supports a large change's direction, and not its size. The other quantities are unchecked. No measured shift was compared for Ge. No measured shift was compared for Th.", "limits": "There is no silicon channel, gate metal or fixed charge, and the layer was put at the interface by hand. The potentials have no explicit long-range electrostatics. PET-MAD's energies favour large dipoles more than r²SCAN's do, so it probably exaggerates differences between layers. The slab's free faces can set its gap. The melt's height is fixed by an assumed volume for each oxide, which the added thickness mostly repeats.", "note": "This is one small glass. Its step scatters from glass to glass by 0.6 to 1.2 V, depending on the layer, so only the mean of many is a prediction. A state's shares are as the DFT code divides it among the atoms, and another division would give other shares.", "zero_of_the_shifts": "The blank only adds HfO₂ to HfO₂, which should shift nothing, yet its vacuum step lies 0.26 ± 0.05 V from that of the stack with no layer, for an unknown cause. So the zero of these shifts is unsure by about that much, and those from the blank were mostly more negative than the measured ones.", "threshold_shift_of_all_cells_V": {"mean": -0.305, "standard_error": 0.062, "cells": 126, "mean_from_the_stack_with_no_layer": -0.036}, "r2SCAN": {"vacuum_step_hafnia_less_silica_eV": -1.018, "slab_gap_eV": 4.32, "highest_filled_state_shares": {"O": 0.95, "Si": 0.0, "Hf": 0.01, "Th": 0.03, "Ge": 0.01}, "lowest_empty_state_shares": {"O": 0.39, "Si": 0.0, "Hf": 0.61, "Th": 0.0, "Ge": 0.0}, "threshold_shift_V": -0.622, "largest_force_left_eV_per_angstrom": 0.059, "dopants": {"Ge": {"effective_coordination_number": 3.9, "oxygen_bond_angstrom": 1.753, "share_of_its_oxygens_on_Si": 0.5, "share_of_its_oxygens_on_Hf": 0.12}, "Th": {"effective_coordination_number": 5.8, "oxygen_bond_angstrom": 2.33, "share_of_its_oxygens_on_Si": 0.31, "share_of_its_oxygens_on_Hf": 0.54}}, "Si_O_Si_bridges": 43, "oxygens_on_one_Si": 11, "O_O_bonds": 0}, "HSE06_on_that_structure": {"vacuum_step_hafnia_less_silica_eV": -1.115, "slab_gap_eV": 5.396}, "structure_from_the_learned_potentials": {"cell_angstrom": [10.5, 10.5, 29.0], "elements": "O O Si O Si O Si O O O O Si O Si O O Si O O O O O O Si O O O O Si O O O Si Si Si O O Si O O Si O Si O O Si Si O O Si O Si Si O Si Si O O O O O O O O O O O Si O O Si Si O O Hf Hf O O O Hf Hf O O O O Hf Hf O Hf O Hf Hf O O O O O O O Hf Hf O O O O O O O O O Hf Hf O O O Hf Hf O O Hf O Hf O O O O Hf O Hf Hf O Hf Hf O O O O O Hf O Hf O O O Th O O O Ge O Th O O O O Th O O O Ge O Th Th O O O Th O", "tags": "000011001110110101010000001100001000010110110011101011110100011001001010111221221112122122212111212211112111122112121222212221112221122212121221111111111111111111111111", "positions_angstrom": [[2.664, 7.051, 7.268], [5.564, 3.476, 7.74], [6.219, 0.589, 6.77], [2.446, 10.055, 8.68], [3.403, 5.806, 12.41], [8.24, 10.234, 10.213], [6.163, 3.412, 6.239], [1.375, 8.033, 5.235], [4.506, 8.757, 13.269], [6.694, 6.414, 9.773], [7.435, 7.69, 12.481], [8.824, 4.387, 7.057], [2.684, 7.134, 11.899], [4.941, 1.958, 11.063], [7.292, 1.156, 7.882], [10.183, 7.231, 12.164], [5.41, 6.345, 5.746], [4.141, 7.156, 9.579], [6.736, 7.254, 5.436], [0.229, 0.199, 9.833], [0.376, 8.959, 7.487], [8.032, 5.595, 7.737], [9.531, 3.603, 8.298], [0.558, 3.048, 8.32], [3.46, 4.846, 8.318], [6.916, 9.828, 6.035], [4.927, 5.817, 11.733], [5.999, 1.194, 10.087], [0.179, 8.973, 5.889], [4.008, 6.889, 5.052], [3.392, 2.081, 8.34], [5.607, 4.732, 5.422], [1.186, 4.322, 10.993], [7.649, 8.38, 6.227], [3.836, 6.4, 8.195], [9.908, 4.815, 5.917], [5.872, 1.86, 5.773], [9.46, 0.761, 10.7], [5.21, 6.528, 7.344], [1.009, 8.294, 9.977], [6.064, 1.076, 13.566], [7.77, 8.082, 7.838], [5.43, 6.879, 10.63], [9.217, 7.083, 9.694], [9.162, 8.438, 5.59], [3.307, 0.58, 7.717], [7.922, 6.798, 8.801], [6.54, 10.333, 12.65], [2.568, 4.504, 11.807], [0.934, 4.253, 5.811], [10.467, 4.003, 12.038], [4.21, 3.451, 8.603], [7.452, 1.03, 9.497], [3.756, 0.894, 11.269], [0.889, 9.534, 8.912], [6.173, 8.738, 12.862], [0.987, 2.714, 5.19], [4.578, 3.309, 10.195], [1.383, 4.032, 7.341], [1.86, 5.415, 5.178], [4.829, 0.07, 7.466], [1.171, 3.154, 9.825], [8.643, 2.036, 10.054], [2.594, 0.757, 6.262], [7.766, 3.491, 6.258], [5.707, 2.28, 12.493], [0.278, 0.039, 5.382], [2.464, 6.873, 5.648], [5.571, 8.392, 11.196], [0.528, 1.597, 7.571], [0.044, 7.079, 10.599], [1.073, 1.298, 6.041], [7.163, 6.307, 19.397], [9.869, 1.17, 12.224], [8.56, 5.006, 19.81], [2.329, 8.608, 23.528], [0.859, 8.612, 22.134], [1.75, 6.449, 16.467], [8.83, 8.62, 21.927], [2.331, 1.607, 23.527], [8.711, 8.654, 19.716], [9.965, 10.298, 19.988], [9.834, 6.929, 20.192], [1.184, 10.36, 23.948], [3.672, 3.705, 16.023], [2.33, 5.105, 23.525], [10.247, 3.358, 22.412], [4.723, 10.374, 20.338], [7.584, 5.11, 23.512], [3.628, 6.857, 23.897], [4.993, 6.859, 22.422], [6.03, 10.336, 18.655], [3.627, 10.358, 23.903], [9.856, 2.149, 18.011], [3.53, 5.76, 14.025], [1.996, 1.948, 18.159], [8.83, 1.609, 21.93], [2.233, 3.319, 20.234], [0.862, 5.107, 22.129], [4.991, 10.359, 22.424], [3.568, 4.907, 19.872], [2.231, 0.016, 19.868], [7.122, 3.427, 16.587], [7.159, 8.549, 18.249], [3.576, 8.613, 21.942], [9.305, 9.374, 13.872], [7.58, 1.05, 17.875], [4.731, 3.336, 20.315], [7.148, 1.43, 14.769], [6.106, 8.61, 22.128], [4.994, 3.358, 22.421], [8.57, 2.18, 16.227], [7.54, 3.321, 19.726], [6.108, 1.607, 22.135], [1.76, 8.2, 18.822], [10.249, 6.859, 22.41], [3.297, 8.814, 19.915], [8.881, 6.862, 23.88], [6.437, 10.357, 23.946], [7.583, 8.61, 23.513], [8.834, 5.111, 21.927], [5.574, 6.965, 18.37], [1.183, 3.359, 23.948], [8.879, 10.362, 23.89], [3.58, 1.606, 21.941], [4.725, 1.426, 18.299], [3.411, 1.697, 19.813], [9.865, 5.029, 18.217], [7.585, 1.608, 23.518], [10.245, 10.362, 22.415], [3.628, 3.354, 23.897], [0.596, 6.745, 18.049], [8.544, 1.645, 19.675], [6.108, 5.11, 22.127], [6.438, 3.362, 23.943], [1.186, 6.856, 23.943], [4.437, 6.884, 20.194], [8.878, 3.36, 23.883], [0.807, 3.505, 18.796], [3.58, 5.105, 21.941], [3.504, 5.638, 15.996], [0.862, 1.61, 22.132], [6.439, 6.861, 23.941], [7.462, 10.365, 20.111], [3.242, 9.201, 11.279], [0.801, 5.702, 10.254], [4.966, 7.059, 16.354], [9.772, 8.441, 17.879], [10.385, 2.704, 13.164], [10.038, 3.296, 20.319], [0.759, 10.496, 14.287], [2.132, 9.93, 16.123], [4.71, 0.828, 14.478], [4.54, 8.772, 18.344], [1.759, 9.544, 12.745], [5.263, 2.319, 16.32], [9.704, 0.289, 16.132], [4.469, 5.287, 18.092], [1.357, 2.051, 13.765], [8.959, 7.712, 13.345], [8.88, 7.142, 15.001], [0.835, 10.449, 17.995], [8.105, 9.065, 16.0], [1.807, 5.355, 18.939], [5.878, 10.209, 16.59], [9.46, 2.943, 14.606], [4.319, 9.153, 15.481], [6.496, 8.675, 14.557]]}, "structure_after_r2SCAN": {"cell_angstrom": [10.5, 10.5, 29.0], "elements": "O O Si O Si O Si O O O O Si O Si O O Si O O O O O O Si O O O O Si O O O Si Si Si O O Si O O Si O Si O O Si Si O O Si O Si Si O Si Si O O O O O O O O O O O Si O O Si Si O O Hf Hf O O O Hf Hf O O O O Hf Hf O Hf O Hf Hf O O O O O O O Hf Hf O O O O O O O O O Hf Hf O O O Hf Hf O O Hf O Hf O O O O Hf O Hf Hf O Hf Hf O O O O O Hf O Hf O O O Th O O O Ge O Th O O O O Th O O O Ge O Th Th O O O Th O", "tags": "000011001110110101010000001100001000010110110011101011110100011001001010111221221112122122212111212211112111122112121222212221112221122212121221111111111111111111111111", "positions_angstrom": [[2.664, 7.051, 7.268], [5.564, 3.476, 7.74], [6.219, 0.589, 6.77], [2.446, 10.055, 8.68], [3.316, 5.83, 12.349], [8.222, 10.233, 10.184], [6.163, 3.412, 6.239], [1.375, 8.033, 5.235], [4.541, 8.481, 13.122], [6.658, 6.383, 9.744], [7.414, 7.596, 12.432], [8.824, 4.387, 7.057], [2.538, 7.124, 11.815], [4.906, 1.945, 11.032], [7.292, 1.156, 7.882], [10.182, 7.204, 12.164], [5.41, 6.345, 5.746], [4.098, 7.177, 9.562], [6.736, 7.254, 5.436], [0.22, 0.211, 9.81], [0.376, 8.959, 7.487], [8.032, 5.595, 7.737], [9.531, 3.603, 8.298], [0.558, 3.048, 8.32], [3.46, 4.846, 8.318], [6.916, 9.828, 6.035], [4.85, 5.874, 11.7], [5.949, 1.182, 10.04], [0.179, 8.973, 5.889], [4.008, 6.889, 5.052], [3.392, 2.081, 8.34], [5.607, 4.732, 5.422], [1.144, 4.331, 10.949], [7.649, 8.38, 6.227], [3.836, 6.4, 8.195], [9.908, 4.815, 5.917], [5.872, 1.86, 5.773], [9.435, 0.766, 10.655], [5.21, 6.528, 7.344], [0.972, 8.321, 10.002], [6.006, 0.991, 13.468], [7.77, 8.082, 7.838], [5.399, 6.899, 10.582], [9.181, 7.094, 9.71], [9.162, 8.438, 5.59], [3.307, 0.58, 7.717], [7.903, 6.795, 8.802], [6.48, 10.271, 12.533], [2.53, 4.506, 11.746], [0.934, 4.253, 5.811], [10.41, 4.032, 11.983], [4.21, 3.451, 8.603], [7.417, 1.026, 9.493], [3.712, 0.888, 11.238], [0.891, 9.536, 8.908], [6.178, 8.661, 12.768], [0.987, 2.714, 5.19], [4.568, 3.316, 10.194], [1.383, 4.032, 7.341], [1.86, 5.415, 5.178], [4.829, 0.07, 7.466], [1.158, 3.132, 9.822], [8.597, 2.044, 10.05], [2.594, 0.757, 6.262], [7.766, 3.491, 6.258], [5.711, 2.245, 12.442], [0.278, 0.039, 5.382], [2.464, 6.873, 5.648], [5.585, 8.43, 11.068], [0.528, 1.597, 7.571], [0.025, 7.07, 10.591], [1.073, 1.298, 6.041], [6.828, 6.229, 19.224], [9.884, 1.167, 12.162], [8.232, 4.965, 19.678], [1.954, 8.566, 23.411], [0.484, 8.568, 22.017], [1.467, 6.3, 16.362], [8.455, 8.577, 21.81], [1.956, 1.564, 23.41], [8.384, 8.62, 19.612], [9.633, 10.255, 19.913], [9.466, 6.876, 20.093], [0.809, 10.317, 23.831], [3.501, 3.619, 15.868], [1.955, 5.062, 23.408], [9.872, 3.315, 22.295], [4.395, 10.326, 20.22], [7.209, 5.067, 23.395], [3.253, 6.814, 23.781], [4.618, 6.816, 22.305], [5.682, 10.287, 18.523], [3.252, 10.315, 23.786], [9.562, 2.102, 17.932], [3.369, 5.791, 13.957], [1.696, 1.929, 18.075], [8.455, 1.566, 21.813], [1.905, 3.287, 20.145], [0.487, 5.064, 22.012], [4.616, 10.316, 22.308], [3.231, 4.88, 19.764], [1.93, -0.035, 19.765], [6.924, 3.395, 16.379], [6.851, 8.511, 18.128], [3.201, 8.57, 21.825], [9.249, 9.36, 13.72], [7.294, 0.982, 17.692], [4.39, 3.31, 20.2], [7.06, 1.269, 14.708], [5.73, 8.567, 22.012], [4.619, 3.315, 22.304], [8.386, 2.163, 16.13], [7.215, 3.27, 19.572], [5.733, 1.564, 22.018], [1.452, 8.141, 18.69], [9.874, 6.816, 22.294], [2.981, 8.75, 19.796], [8.506, 6.819, 23.763], [6.062, 10.314, 23.83], [7.208, 8.567, 23.396], [8.458, 5.068, 21.81], [5.246, 6.931, 18.218], [0.808, 3.316, 23.832], [8.504, 10.319, 23.773], [3.205, 1.563, 21.824], [4.457, 1.428, 18.199], [3.098, 1.667, 19.684], [9.545, 4.985, 18.087], [7.21, 1.565, 23.401], [9.87, 10.319, 22.298], [3.253, 3.311, 23.78], [0.288, 6.682, 17.893], [8.209, 1.606, 19.549], [5.733, 5.067, 22.01], [6.063, 3.319, 23.826], [0.811, 6.813, 23.826], [4.117, 6.839, 20.088], [8.503, 3.318, 23.766], [0.495, 3.473, 18.717], [3.204, 5.062, 21.824], [3.259, 5.539, 15.916], [0.486, 1.567, 22.016], [6.064, 6.818, 23.824], [7.122, 10.339, 19.974], [3.213, 9.191, 11.396], [0.759, 5.696, 10.181], [4.677, 7.028, 16.221], [9.472, 8.417, 17.795], [10.366, 2.727, 13.103], [9.694, 3.262, 20.211], [0.608, 10.544, 14.249], [1.88, 9.95, 16.102], [4.6, 0.743, 14.279], [4.227, 8.72, 18.242], [2.24, 9.496, 13.346], [5.087, 2.2, 16.184], [9.555, 0.242, 16.052], [4.102, 5.269, 17.967], [1.346, 2.078, 13.675], [8.924, 7.672, 13.326], [8.823, 7.178, 15.0], [0.554, 10.396, 17.94], [7.883, 9.098, 15.956], [1.452, 5.338, 18.882], [5.488, 10.169, 16.472], [9.388, 2.844, 14.525], [3.999, 9.095, 15.226], [6.404, 8.679, 14.47]]}, "run_times": ["melt and quench of 2 cells with the learned potential PET-MAD, 64 runs (168 atoms): 3,576 to 6,918 s each on 4 vCPUs (AMD EPYC, Intel Xeon).", "r²SCAN relaxation, 127 runs (168 atoms): 183 to 1,219 s each on 16 vCPUs (AMD EPYC, Intel Xeon).", "HSE06 single point, 4 runs (168 atoms): 518 to 1,259 s each on 16 vCPUs (AMD EPYC, Intel Xeon)."]}